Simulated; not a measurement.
{"formula": "Sr6P3F", "space_group": "Cmc2_1", "property": "Bader charges", "method": {"name": "r²SCAN+rVV10, with Bader's analysis of the density", "program": "our DFT code", "known_error": "In our tests on over 100 crystals, our DFT code's and VASP's mean charges of an element differed by 0.01 e in the median, and by about 0.3 e at most, in perchlorates, where our DFT code's match a calculation with all the electrons."}, "notes": ["Sites are numbered by element in the order of the structure's list, and are given only where an element's atoms differ by 0.05 e or more.", "A Bader charge is not an oxidation state: in a salt it's usually smaller, and in an alloy it also counts how the atoms share the space.", "Our own script averages the atoms' charges, and gives any maximum of the density on a bond between two like atoms of a non-metal or metalloid to those atoms.", "Electrons between the atoms, as in an electride, count as an atom's unless the density has a maximum there.", "The remaining notes are on the crystal's structure and ground state.", "r²SCAN+rVV10 can give a metal moments that are too large, or that the real one lacks, and can choose the wrong order."], "caution": "The crystal's structure or ground state is in some doubt; see the notes after the results.", "values": {"mean_charges_e": {"Sr": 1.31, "P": -2.31, "F": -0.95}, "charges_of_unlike_sites_e": {"Sr1": 1.41, "Sr2": 1.32, "Sr3": 1.27, "Sr4": 1.3, "P1": -2.44, "P2": -2.24}, "mean_basin_volumes_Å3": {"Sr": 24.0, "P": 49.8, "F": 17.9}}, "structure": {"cell": {"a": 11.817, "b": 14.739, "c": 7.155}, "sites": [["Sr", "4a", 0, 0.041, -0.0035], ["Sr", "4a", 0, 0.2213, 0.5], ["Sr", "8b", 0.1601, 0.2698, 0.0145], ["Sr", "8b", 0.1625, 0.4786, 0.5179], ["P", "4a", 0, 0.3878, 0.2371], ["P", "8b", 0.1758, 0.1077, 0.294], ["F", "4a", 0, 0.1928, 0.8528]], "relaxed_in": "r²SCAN+rVV10", "starting_structure": "a calculated one from the Alexandria database"}, "ground_state": {"method": "r²SCAN+rVV10", "program": "our DFT code", "energy_above_hull_meV_per_atom": 103, "magnetic_order": "ferromagnetic", "kind_of_order_is_decided_in_this_method": false}, "notes_on_the_results": {"notes": ["The remaining notes are on the crystal's structure and ground state.", "The magnetic order is undecided, since the lowest states are too close to rank with confidence."]}, "run_times": {"this_property": ["Our DFT code, r²SCAN+rVV10 single point with Bader charges (20 atoms, 180 k-points, spin-polarised): 2.6 min on 16 vCPUs (AMD EPYC)."]}}